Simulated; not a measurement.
{"formula": "Ni7PdSi8", "space_group": "P-1", "property": "core-level shift in X-ray photoemission", "of": {"line": "Ni 2p", "reference": "NiAl, in space group 221"}, "method": {"name": "r²SCAN without spin–orbit coupling, with a core electron lifted to the Fermi level on one atom in a supercell of 32 atoms, and the valence electrons relaxed (ΔSCF). Our own script subtracts the reference crystal's result", "program": "VASP 6.6.1", "known_error": "In our tests on 43 lines of metals it missed the measured shifts by 0.3 eV on average, and Pd's and Pt's in intermetallics were about 0.6 too high."}, "notes": ["The sites of Ni are numbered as the structure lists them, and a value without a site is the mean over its atoms.", "A positive shift is a higher binding energy than the reference's. The initial-state part is from the level's depth in the ground state, and the screening part is positive where the hole is screened less well than in the reference. Satellites, vibrations and surfaces are left out.", "The level's depth is from the crystal's own cell, and the screening part from two runs of the supercell with the same settings, with the hole and without. There the hole's atom is a species of its own, and the others may have softer PAW files.", "The reference was calculated at its measured structure."], "structure": {"cell": {"a": 7.653, "b": 7.67, "c": 8.481, "alpha": 114.39, "beta": 114.27, "gamma": 94.95}, "sites": [["Ni", "2i", 0.029, 0.3393, 0.3773], ["Ni", "2i", 0.1616, 0.9668, 0.6213], ["Ni", "2i", 0.2247, 0.9147, 0.1267], ["Ni", "2i", 0.2777, 0.5907, 0.8701], ["Ni", "2i", 0.3405, 0.5273, 0.3751], ["Ni", "2i", 0.4137, 0.2195, 0.1277], ["Ni", "2i", 0.4686, 0.1564, 0.6196], ["Pd", "2i", 0.0921, 0.2783, 0.8748], ["Si", "2i", 0.064, 0.6349, 0.382], ["Si", "2i", 0.1118, 0.1894, 0.1309], ["Si", "2i", 0.1414, 0.0673, 0.3821], ["Si", "2i", 0.2111, 0.622, 0.1345], ["Si", "2i", 0.3063, 0.8897, 0.8744], ["Si", "2i", 0.3629, 0.4448, 0.6257], ["Si", "2i", 0.4016, 0.3053, 0.8747], ["Si", "2i", 0.4418, 0.8598, 0.6236]], "relaxed_in": "r²SCAN", "starting_structure": "an ordered model of a disordered alloy, made by putting other elements into a structure from the Materials Project or the Crystallography Open Database and relaxing it with the learned potential PET-OMat"}, "values": {"binding_energy_from_the_fermi_level_eV": 853.56, "binding_energy_shift_eV": 0.76, "initial_state_part_eV": 0.73, "screening_part_eV": 0.03, "binding_energy_from_the_fermi_level_by_site_eV": {"Ni1": 853.62, "Ni2": 853.52, "Ni3": 853.51, "Ni4": 853.54, "Ni5": 853.57, "Ni6": 853.51, "Ni7": 853.66}, "binding_energy_shift_by_site_eV": {"Ni1": 0.82, "Ni2": 0.73, "Ni3": 0.71, "Ni4": 0.74, "Ni5": 0.77, "Ni6": 0.71, "Ni7": 0.86}, "initial_state_part_by_site_eV": {"Ni1": 0.8, "Ni2": 0.7, "Ni3": 0.7, "Ni4": 0.71, "Ni5": 0.73, "Ni6": 0.68, "Ni7": 0.82}, "screening_part_by_site_eV": {"Ni1": 0.02, "Ni2": 0.03, "Ni3": 0.01, "Ni4": 0.03, "Ni5": 0.04, "Ni6": 0.03, "Ni7": 0.04}, "counted_from": "the Fermi level", "reference_counted_from": "the Fermi level"}, "ground_state": {"method": "r²SCAN", "program": "our DFT code", "energy_above_hull_meV_per_atom": 21, "magnetic_order": "none"}, "run_times": {"this_property": ["VASP, r²SCAN ground state with its core levels, 2 runs: 33 s (2 atoms, 8,788 k-points) and 5.5 h (32 atoms, 294 k-points) on 16 vCPUs.", "VASP, r²SCAN ΔSCF core-level binding energy from a ground state and a core-hole run, 8 runs (32 atoms, 4×4×4 k-mesh): 3.7 to 28 min each on 16 vCPUs, summing to 2.0 h.", "Together these used 119 vCPU-hours.", "Its runs, timed or not, include those on its reference."]}}